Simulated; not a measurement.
{"formula": "Mn2ZrF8", "space_group": "C2/m", "property": "relaxed structure and formation energy", "method": {"name": "r²SCAN+U (U = 1.7 eV on Mn)", "program": "dft", "known_error": "On oxides and halides with a U in our tests, it missed measured formation enthalpies by 0.03 eV per atom and volumes by 1% on average. Its competing phases and elements may have used any of our builds. Put on one zero, their energies agreed within 0.13 meV per atom in nine of ten, but about one magnetic run in fifty ended in another state."}, "notes": ["The hull is built from a list of measured and predicted phases of these elements, in the same method. Most of those were relaxed by a learned potential and then loosely by DFT, which in a few left the potential's cell as it was.", "The energies of the metals with a U, and of O₂, F₂ and Cl₂, each have a shift that is fitted to measured formation enthalpies.", "In our tests on fluorides of Cr and Co, the method favoured the metal's higher valence by about 0.2 eV per metal atom, which bears on the energy above the hull.", "A label such as F1 counts that element's sites, in the structure's order.", "The formation energy is relative to Mn's fitted energy, ω-Zr (not its usual form) and F₂'s fitted energy.", "Its gap is called direct or indirect in the zone of the magnetic cell, which is twice as large as the crystal's primitive cell and folds its bands.", "In our tests on five chlorides and bromides, the gap in r²SCAN with a U was up to 1.5 eV too narrow. We have tested no fluoride, whose gap may be several eV too narrow.", "r²SCAN+U can choose the wrong magnetic order, or give one to a crystal that really has none."], "values": {"formation_energy_eV_per_atom": -3.408, "energy_above_hull_meV_per_atom": 61, "band_gap_eV": 4.35, "gap_is_direct": false, "least_direct_gap_eV": 4.43, "density_g_per_cm3": 4.03, "volume_Å3_per_atom": 13.22, "magnetic_order": "antiferromagnetic", "kind_of_order_is_decided_in_this_method": true, "net_moment_μB_per_formula_unit": 0.0, "dimensions_of_bonding": 3, "is_polar": false, "nearest_neighbours_Å": {"Zr–F": 2.0, "Mn–F": 2.09}, "neighbours": {"Mn": "6 F at 2.09 to 2.32 Å [MnF₆ octahedron, uneven bonds, angles 79 to 117°]", "Zr": "6 F (2 at 2.00 and 4 at 2.02 Å) [ZrF₆ octahedron, angles 86 to 94°]", "F1": "1 Zr at 2.00 Å and 1 Mn at 2.09 Å (Zr–F–Mn 150°)", "F2": "3 Mn (1 at 2.11, 1 at 2.16 and 1 at 2.32 Å)", "F3": "1 Zr at 2.02 Å and 1 Mn at 2.13 Å (Zr–F–Mn 144°)"}, "shortest_distances_of_other_pairs_Å": {"Mn–Mn": 3.29, "Mn–Zr": 3.95}, "lowest_mixture_of_other_formulas": [{"formula": "MnZrF6", "space_group": "C2/m", "share_of_atoms": 0.727, "formation_energy_eV_per_atom": -3.658, "structure_is_from": "our own calculations"}, {"formula": "MnF2", "space_group": "P4_2/mnm", "share_of_atoms": 0.273, "formation_energy_eV_per_atom": -2.953, "structure_is_from": "the Materials Project"}], "energy_above_that_mixture_meV_per_atom": 58}, "structure": {"cell": {"a": 9.397, "b": 7.16, "c": 4.411, "beta": 101.5}, "sites": [["Mn", "4i", 0.3651, 0, 0.6869], ["Zr", "2a", 0, 0, 0], ["F", "4i", 0.1481, 0, 0.7311], ["F", "4i", 0.4059, 0, 0.2228], ["F", "8j", 0.1195, 0.2059, 0.242]], "relaxed_in": "r²SCAN+U (U = 1.7 eV on Mn)", "before_relaxation": {"source": "a calculated one from the Alexandria database", "space_group": "C2/m", "cell": {"a": 9.489, "b": 7.175, "c": 4.538, "beta": 100.68}, "sites": [["Mn", "4i", 0.3673, 0, 0.688], ["Zr", "2a", 0, 0, 0], ["F", "4i", 0.1515, 0, 0.7379], ["F", "4i", 0.4055, 0, 0.2281], ["F", "8j", 0.1174, 0.2054, 0.2444]]}}, "notes_on_the_results": {"notes": ["DFT reaches this structure both by itself and after a learned potential has taken the relaxation's first steps. No distortion of lower symmetry was looked for, except any that an order of spins or orbitals brings, so the crystal may be unstable against one.", "Through its 6 F, Mn shares edges with 2 Mn, and corners with 2 Mn (Mn–F–Mn 161°) and 3 Zr. Through its 6 F, Zr shares corners with 6 Mn.", "The crystal lies 61 meV per atom above another structure of this formula, one from our own calculations in space group I-42m. That structure has a formation energy of −3.470 eV per atom and 12.3 Å³ per atom, and is listed with 11 atoms in its primitive cell. On its own mesh of k-points, that structure's gap is 4.7 eV in r²SCAN+U (a full calculation may find another magnetic order, and a gap that differs by about 1 eV).", "Occupations of the d shells' natural orbitals, out of 1 for each spin, with U = 1.7 eV on Mn: Mn, majority 1.00 × 3, 0.99 × 2 and minority 0.07, 0.06, 0.02 × 3."]}, "run_times": {"relaxation_and_ground_state": ["The learned potential PET-OMat, first guess at the structure, which DFT may not use (11 atoms): 8 s on 4 vCPUs (AMD EPYC).", "r²SCAN+U single point, 10 runs (spin-polarised): from 10 s (11 atoms, 64 k-points) to 18 s (22 atoms, 32 k-points, light settings) on 4 vCPUs (AMD EPYC), summing to 2.5 min.", "r²SCAN+U single point, 6 runs (spin-polarised): from 7 s (22 atoms, 32 k-points, light settings) to 16 s (22 atoms, 144 k-points) on 16 vCPUs (AMD EPYC), summing to 59 s.", "r²SCAN+U relaxation, 3 runs (11 atoms, spin-polarised): from 9 s (64 k-points, 2 steps) to 12 s (45 k-points, 5 steps) on 16 vCPUs (AMD EPYC), summing to 33 s.", "r²SCAN+U single point with band energies, 2 runs (22 atoms, 144 k-points, spin-polarised): 24 s (bands at 76 k-points) and 24 s (bands at 37 k-points) on 16 vCPUs (AMD EPYC).", "Together these used 48 vCPU-minutes."]}}